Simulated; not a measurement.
{"formula": "K2CuCdF6", "space_group": "Cmmm", "property": "magnetic ordering temperature, exchange couplings and magnons", "method": {"name": "r²SCAN+U (U = 3 eV on Cu) fit to collinear orders' energies, with a classical Monte Carlo", "program": "The DFT code and UppASD 6.0.2", "known_error": "Our tests had too few crystals with such spins to give its error."}, "notes": ["The couplings are from the energies of collinear orders, with the relaxed crystal held. 14 runs were made, in cells of up to 40 atoms. The k-meshes have 18 to 32 points.", "The Curie–Weiss temperature is much rougher than an ordering temperature, and can have the wrong sign where couplings compete.", "With the same couplings, quantum spins S would have mean-field and Curie–Weiss temperatures (S + 1)/S times as large as these classical ones.", "With a U the couplings and magnons may still be too strong. Classical spins order too low, which can hide that in the temperature.", "The remaining notes are on the crystal's structure and ground state.", "In our tests on five chlorides and bromides, the gap in r²SCAN with a U was up to 1.5 eV too narrow. We have tested no fluoride, whose gap may be several eV too narrow.", "r²SCAN+U can choose the wrong magnetic order, or give one to a crystal that really has none.", "With a U, an order of the d orbitals can distort a crystal far more than it really does."], "caution": "The crystal's structure or ground state is in some doubt; see the notes after the results.", "structure": {"cell": {"a": 8.2, "b": 8.418, "c": 4.32}, "sites": [["K", "4e", 0.25, 0.25, 0], ["Cu", "2c", 0.5, 0, 0.5], ["Cd", "2d", 0, 0, 0.5], ["F", "2a", 0, 0, 0], ["F", "2b", 0.5, 0, 0], ["F", "4h", 0.2695, 0, 0.5], ["F", "4j", 0, 0.2585, 0.5]], "relaxed_in": "r²SCAN+U (U = 3 eV on Cu)", "starting_structure": "a calculated one, made by putting other elements into a structure from the Materials Project or the Crystallography Open Database and relaxing it with the learned potential PET-OMat"}, "values": {"neel_temperature_K": null}, "ground_state": {"method": "r²SCAN+U", "program": "dft", "energy_above_hull_meV_per_atom": 29, "magnetic_order": "antiferromagnetic"}, "notes_on_the_results": {"notes": ["Without a U, this fit gave KCuF₃ five times its measured temperature, so with spins on Cu none of the figures below is given as a value.", "They are fitted to E = −Σ J e·e over pairs of unit vectors, so a positive J favours parallel spins. There are 6 couplings, out to 8.6 Å, which take in those of longer bonds. Of the couplings, 2 are too small to tell from none, and taken as none. The fit misses the energies by 0.02 meV per spin, where those energies span 3.0 meV per spin. The spins are Cu 1.0 μB, by the orders' net moments.", "The chief couplings in meV, each with the first atom's number of such neighbours and how their spins lie: Cu–Cu −0.35 (2 at 4.32 Å, opposed), −0.58 (4 at 5.88 Å, opposed), −0.03 (8 at 7.29 Å, parallel), −0.02 (2 at 8.20 Å, parallel).", "All of one atom's couplings add up to: Cu +2.72 meV. In such a sum each counts as positive where it favours this order. In the model, parallel spins lie 3.0 meV per spin above this order, with the structure held.", "In the model this order is stable against every small turn, so no spiral, canting or other order lies lower.", "In a classical Monte Carlo (UppASD) it orders at 7.1 K, against 11 K in mean field. The Curie–Weiss temperature is −13 K for these classical spins.", "Magnons, by UppASD's linear spin-wave theory without anisotropy: their band is 5.5 meV wide, and long waves travel at 3.2 km/s in the fastest direction and 1.5 in the slowest.", "The remaining notes are on the crystal's structure and ground state.", "The crystal's relaxation began in space group P4/mmm with 10 atoms in the primitive cell, and didn't keep that symmetry.", "In rougher runs, whose k-points may differ, another magnetic order lies only 1.7 meV per Cu above the one that is given, and has a gap in r²SCAN+U that is about 0.3 eV narrower."]}, "run_times": {"this_property": ["r²SCAN+U single point, 2 runs (20 atoms, 32 k-points, spin-polarised): 8 to 10 s each on 4 vCPUs (AMD EPYC).", "r²SCAN+U single point, 12 runs (40 atoms, spin-polarised): from 8 s to 19 s (both of those: 18 k-points) on 16 vCPUs, summing to 2.1 min.", "UppASD, classical Heisenberg Monte Carlo temperature scan with the model's ground state and spin waves (2 spins and 16 couplings per cell, supercells of some thousands of spins): 24 s on 16 vCPUs (AMD EPYC).", "Together these used 41 vCPU-minutes."]}}